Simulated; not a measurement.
{"formula": "Rb2TaCl4F2", "space_group": "C2/m", "property": "a calculation that gave no result", "of": {"calculation": "magnetocrystalline anisotropy", "settings": {"functional": "r2SCAN", "self-consistent": false}}, "method": {"name": "magnetocrystalline anisotropy, for the crystal as relaxed in r²SCAN+rVV10", "program": "dft"}, "notes": ["The remaining notes are on the crystal's structure and ground state.", "Without a U, the gap in r²SCAN+rVV10 of a compound with moments on an open d shell can be several times too narrow.", "The magnetic orders were compared without spin–orbit coupling, which is strong on Ta, and can change which is lowest.", "r²SCAN+rVV10 can choose the wrong magnetic order, or give one to a crystal that really has none."], "structure": {"cell": {"a": 8.958, "b": 10.061, "c": 6.73, "beta": 131.56}, "sites": [["Rb", "4g", 0, 0.2181, 0], ["Ta", "2c", 0, 0, 0.5], ["Cl", "4h", 0, 0.2432, 0.5], ["Cl", "4i", 0.2851, 0, 0.9775], ["F", "4i", 0.1674, 0, 0.4175]], "relaxed_in": "r²SCAN+rVV10", "starting_structure": "a calculated one, made by putting other elements into a structure from the Materials Project or the Crystallography Open Database and relaxing it with the learned potential PET-OMat"}, "ground_state": {"method": "r²SCAN+rVV10", "program": "dft", "energy_above_hull_meV_per_atom": 14, "magnetic_order": "antiferromagnetic"}, "notes_on_the_results": {"notes": ["The anisotropy is not settled, since second variation couldn't be solved, and self-consistent runs alone aren't made for an order of so low a symmetry. The finest k-mesh has 30 points, with a smearing of 0.05 eV."]}, "run_times": {"this_calculation": ["r²SCAN single point with force-theorem magnetic anisotropy, stopped by an error (18 atoms, 30 k-points, spin-polarised): 79 s on 16 vCPUs (Intel Xeon).", "r²SCAN single point (18 atoms, 30 k-points, spin-polarised): 83 s on 4 vCPUs (Intel Xeon).", "pymatgen, Ewald sums of magnetic dipoles: 1 s on 4 vCPUs (Intel Xeon).", "Together these used 27 vCPU-minutes."]}}